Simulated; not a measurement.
{"formula": "Y6Zn5Sn", "space_group": "Cmmm", "property": "relaxed structure and formation energy", "method": {"name": "r²SCAN", "program": "dft", "known_error": "On alloys and other crystals with few anions or none in our tests, it missed measured formation enthalpies by 0.05 eV per atom and volumes by 1.5% on average. Its competing phases and elements may have used any of our builds. Put on one zero, their energies agreed within 0.13 meV per atom in nine of ten, but about one magnetic run in fifty ended in another state."}, "notes": ["A learned potential took the relaxation's first steps, and DFT finished it. No distortion of lower symmetry was looked for, except any that an order of spins or orbitals brings, so the crystal may be unstable against one.", "The values with spin–orbit coupling rest on a further run, with no atom moved. All the others leave it out.", "The hull is built from a list of measured and predicted phases of these elements, in the same method. Most of those were relaxed by a learned potential and then loosely by DFT, which in a few left the potential's cell as it was.", "In our tests the cohesive energies of 22 transition metals missed by 0.4 eV per atom on average, and a compound carries its elements' errors in proportion.", "The states at the Fermi level are averaged over about 0.1 eV.", "A label such as Y1 counts that element's sites, in the structure's order.", "The formation energy is relative to hcp Y (ferromagnetic in r²SCAN, unlike the real metal; the moments lower that metal by about 40 meV per Y atom), hcp Zn and grey Sn.", "Our list of phases has no other structure of this formula, so none was compared.", "r²SCAN puts grey tin, the reference for Sn, about 0.1 eV per atom too far below white tin, the metal (against the real difference in Mehl et al., arXiv:2010.07168). So a metal's formation energy can be about 0.1 eV too high for each Sn atom, as our fit to measured intermetallics also finds, with a wide scatter. That changes its energy above the hull only where elemental Sn is a competing phase."], "values": {"formation_energy_eV_per_atom": -0.458, "energy_above_hull_meV_per_atom": 45, "cohesive_energy_eV_per_atom": 3.4, "band_gap_eV": 0.0, "states_at_fermi_level_per_eV_per_atom": 0.8, "unenhanced_sommerfeld_coefficient_mJ_per_K2_per_mol_of_atoms": 1.89, "density_g_per_cm3": 5.8, "volume_Å3_per_atom": 23.35, "magnetic_order": "none", "formation_energy_with_spin_orbit_eV_per_atom": -0.459, "band_gap_with_spin_orbit_eV": 0.0, "states_at_fermi_level_with_spin_orbit_per_eV_per_atom": 0.8, "dimensions_of_bonding": 3, "is_polar": false, "nearest_neighbours_Å": {"Y–Zn": 3.0, "Y–Sn": 3.15}, "neighbours": {"Y1": "6 Zn (2 at 3.07, 2 at 3.08 and 2 at 3.26 Å), 2 Sn at 3.15 Å and 6 Y (1 at 3.48, 4 at 3.65 and 1 at 3.70 Å)", "Y2": "7 Zn at 3.00 to 3.15 Å, 1 Sn at 3.20 Å and 6 Y at 3.50 to 3.68 Å", "Zn1": "8 Y (4 at 3.08 and 4 at 3.15 Å)", "Zn2": "8 Y (4 at 3.07 and 4 at 3.09 Å) [cube]", "Zn3": "8 Y (2 at 3.00, 4 at 3.14 and 2 at 3.26 Å)", "Sn": "8 Y (4 at 3.15 and 4 at 3.20 Å)"}, "shortest_distances_of_other_pairs_Å": {"Zn–Zn": 3.43, "Zn–Sn": 3.59}, "lowest_mixture_of_other_formulas": [{"formula": "YZn", "space_group": "Pm-3m", "share_of_atoms": 0.611, "formation_energy_eV_per_atom": -0.385, "structure_is_from": "the Materials Project"}, {"formula": "Y5Sn3", "space_group": "P6_3/mcm", "share_of_atoms": 0.222, "formation_energy_eV_per_atom": -0.866, "structure_is_from": "the Materials Project"}, {"formula": "YZn2", "space_group": "Imma", "share_of_atoms": 0.167, "formation_energy_eV_per_atom": -0.453, "structure_is_by_analogy": true}], "energy_above_that_mixture_meV_per_atom": 45}, "structure": {"cell": {"a": 5.086, "b": 15.332, "c": 7.188}, "sites": [["Y", "4k", 0, 0, 0.2423], ["Y", "8n", 0, 0.3296, 0.2437], ["Zn", "2b", 0.5, 0, 0], ["Zn", "4i", 0, 0.1653, 0], ["Zn", "4j", 0, 0.1749, 0.5], ["Sn", "2c", 0.5, 0, 0.5]], "relaxed_in": "r²SCAN", "before_relaxation": {"source": "a guess, made by putting other elements into a known structure and scaling its cell", "space_group": "Cmmm", "cell": {"a": 5.099, "b": 15.349, "c": 7.166}, "sites": [["Y", "4k", 0, 0, 0.2561], ["Y", "8n", 0, 0.3358, 0.2506], ["Zn", "2b", 0.5, 0, 0], ["Zn", "4i", 0, 0.1668, 0], ["Zn", "4j", 0, 0.1759, 0.5], ["Sn", "2c", 0.5, 0, 0.5]]}}, "notes_on_the_results": {"notes": ["No lower state came from starting with parallel or opposed spins. The first, coarse run had moments, which died in the relaxation."]}, "run_times": {"relaxation_and_ground_state": ["The learned potential PET-MAD, first guess at the structure, which DFT may not use (12 atoms): 12 s on 4 vCPUs (AMD EPYC).", "r²SCAN single point, 3 runs (12 atoms): from 13 s (144 k-points, light settings) to 42 s (48 k-points, spin-polarised) on 4 vCPUs (Intel Xeon), summing to 69 s.", "r²SCAN single point, 16 runs: from 7 s to 29 s (both of those: 12 atoms, 144 k-points, spin-polarised, light settings) on 16 vCPUs, summing to 4.0 min.", "r²SCAN relaxation, 2 runs (12 atoms, 144 k-points, spin-polarised, 5 steps): 21 to 30 s each on 16 vCPUs.", "r²SCAN single point with band energies (12 atoms, 160 k-points, bands at 152 k-points): 11 s on 16 vCPUs (AMD EPYC).", "r²SCAN single point with density of states (12 atoms, 72 k-points, 576-point k-mesh for the density of states): 8 s on 16 vCPUs (AMD EPYC).", "r²SCAN+SOC single point with density of states (12 atoms, 72 k-points, 576-point k-mesh for the density of states): 25 s on 16 vCPUs (AMD EPYC).", "Together these used 96 vCPU-minutes."]}}